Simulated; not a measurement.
{"formula": "Sr2YFe2GaO7", "space_group": "Cc", "property": "electric field gradients and quadrupole couplings", "method": {"name": "r²SCAN+U (U = 2.5 eV on Fe)", "program": "dft", "known_error": "In our tests on 74 crystals, none a known magnet or with a U, 83 quadrupole couplings lay typically 10% from the measured ones, but small ones can be far off, and in four salts with nearly degenerate d orbitals Fe's Mössbauer splittings were mostly 1.6 to 3 times too large."}, "notes": ["The gradients are for atoms at rest. Vzz is the tensor's principal value of largest size. A coupling is the size of eQVzz/h, for the isotope's tabulated quadrupole moment Q (Stone, IAEA, INDC(NDS)-0833, 2021). A site's number counts its element's sites in the structure's order.", "The gradients are those of the magnetic state, whose order, uneven filling of the orbitals or slight distortion can give a site a gradient or an asymmetry that the structure's symmetry forbids. Where it makes a site's atoms differ, the largest is given. An NQR line leaves out the hyperfine field of that order, which would split it.", "The remaining notes are on the crystal's structure and ground state.", "In our tests on oxides, the gap in r²SCAN with a U missed measured ones by 0.5 eV on average, and was about as often too wide as too narrow.", "r²SCAN+U can choose the wrong magnetic order, or give one to a crystal that really has none."], "caution": "Some of these results are doubtful; see the notes after them.", "structure": {"cell": {"a": 22.639, "b": 5.846, "c": 5.566, "beta": 101.95}, "sites": [["Sr", "4a", 0, 0.2157, 0], ["Sr", "4a", 0.1926, 0.2241, 0.1622], ["Y", "4a", 0.3453, 0.2898, 0.3293], ["Fe", "4a", 0.2658, 0.2416, 0.7376], ["Fe", "4a", 0.4265, 0.224, 0.933], ["Ga", "4a", 0.0956, 0.3244, 0.5621], ["O", "4a", 0.0232, 0.189, 0.5641], ["O", "4a", 0.0959, 0.3953, 0.2305], ["O", "4a", 0.1678, 0.1876, 0.6875], ["O", "4a", 0.2788, 0.4519, 0.0165], ["O", "4a", 0.2801, 0.0577, 0.4656], ["O", "4a", 0.4086, 0.4404, 0.6599], ["O", "4a", 0.4174, 0.0665, 0.2325]], "relaxed_in": "r²SCAN+U (U = 2.5 eV on Fe)", "starting_structure": "a calculated one from the Materials Project"}, "values": {"sites": {"Sr1": {"Vzz_1e21_V_per_m2": -5.11, "asymmetry": 0.86, "isotope": "87Sr", "quadrupole_coupling_size_MHz": 37.7, "highest_NQR_line_MHz": 5.89}, "Sr2": {"Vzz_1e21_V_per_m2": 3.48, "asymmetry": 0.79, "isotope": "87Sr", "quadrupole_coupling_size_MHz": 25.7, "highest_NQR_line_MHz": 4.05}, "Y": {"Vzz_1e21_V_per_m2": -7.48, "asymmetry": 0.46}, "Fe1": {"Vzz_1e21_V_per_m2": -8.18, "asymmetry": 0.86}, "Fe2": {"Vzz_1e21_V_per_m2": -8.55, "asymmetry": 0.23}, "Ga": {"Vzz_1e21_V_per_m2": -7.89, "asymmetry": 0.13, "Vzz_axis": "at 28° to its shortest bond (to O)", "isotope": "69Ga", "quadrupole_coupling_size_MHz": 32.6, "highest_NQR_line_MHz": 16.4}, "O1": {"Vzz_1e21_V_per_m2": 6.98, "asymmetry": 0.19, "isotope": "17O", "quadrupole_coupling_size_MHz": 4.32, "highest_NQR_line_MHz": 1.29}, "O2": {"Vzz_1e21_V_per_m2": 7.49, "asymmetry": 0.6, "isotope": "17O", "quadrupole_coupling_size_MHz": 4.64, "highest_NQR_line_MHz": 1.31}, "O3": {"Vzz_1e21_V_per_m2": 6.9, "asymmetry": 0.16, "isotope": "17O", "quadrupole_coupling_size_MHz": 4.27, "highest_NQR_line_MHz": 1.27}, "O4": {"Vzz_1e21_V_per_m2": 3.11, "asymmetry": 0.53, "isotope": "17O", "quadrupole_coupling_size_MHz": 1.92, "highest_NQR_line_MHz": 0.55}, "O5": {"Vzz_1e21_V_per_m2": 3.28, "asymmetry": 0.16, "isotope": "17O", "quadrupole_coupling_size_MHz": 2.03, "highest_NQR_line_MHz": 0.606}, "O6": {"Vzz_1e21_V_per_m2": 3.28, "asymmetry": 0.4, "isotope": "17O", "quadrupole_coupling_size_MHz": 2.03, "highest_NQR_line_MHz": 0.592}, "O7": {"Vzz_1e21_V_per_m2": 3.74, "asymmetry": 0.17, "isotope": "17O", "quadrupole_coupling_size_MHz": 2.31, "highest_NQR_line_MHz": 0.691}}}, "ground_state": {"method": "r²SCAN+U", "program": "dft", "energy_above_hull_meV_per_atom": 59, "magnetic_order": "antiferromagnetic"}, "notes_on_the_results": {"notes": ["Among the atoms of Ga, Vzz lies along 2 different directions.", "By Löwdin's projections, Ga's p orbital along the axis of Vzz holds 0.47 electrons, and the two across it 0.43 each on average. These counts move charge from anions to cations, so they compare only between sites with like neighbours, and to about 0.03 electron. In our tests an imbalance of under 0.2 electron followed the gradient poorly.", "Where the asymmetry is near 1, Vzz's sign and axis say little.", "The remaining notes are on the crystal's structure and ground state.", "The crystal's relaxation moved far from the starting structure.", "The lowest calculated mixture of competing phases rests on the fitted energy of Fe, with which that metal's compounds are usually off by 0.1 eV for each of its atoms, and seldom by over 0.3. Alloys and other metal-rich compounds of Fe are left out in r²SCAN+U, and one of them might lower the mixture.", "The electrons with a U may settle in several states, and this is the lowest that a search found in this cell."]}, "run_times": {"this_property": ["r²SCAN+U single point with electric field gradients (52 atoms, 60 k-points, spin-polarised): 5.5 min on 16 vCPUs (AMD EPYC).", "r²SCAN+U single point (52 atoms, 60 k-points, spin-polarised): 5.0 min on 16 vCPUs (AMD EPYC).", "Together these used 2.8 vCPU-hours."]}}